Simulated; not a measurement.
{"formula": "Sr2YCu2AlO7", "space_group": "Ima2", "property": "lattice thermal conductivity", "of": {"temperature_K": 300}, "method": {"name": "the phonons' Boltzmann equation with three-phonon, four-phonon and isotope scattering but none by spins, and wave-like tunnelling between branches, on forces from r²SCAN", "program": "The DFT code, phono3py 4.13 and FourPhonon 1.3, with our own scripts for the force constants", "known_error": "In our test of r²SCAN near 300 K on 44 crystals that are bonded in three dimensions, it lay typically 13% above single crystals' measured values and 50% above polycrystals', and one in ten was off by a factor of 2. None of those was a metal or a magnet, or held hydrogen."}, "notes": ["The crystal is taken as perfectly ordered, and any mixing of its elements on one kind of site, as in a solid solution, would usually lower the conductivity, and greatly if their masses differ widely.", "The conductivity is a mean over directions, for the perfect lattice as it is at 0 K, whether or not that survives to this temperature.", "The force constants were fitted to the forces in 70 randomly displaced supercells, with Born charges found by perturbation theory with PBEsol+U, on the crystal as relaxed in that, with a U of 7 eV on Cu.", "The forces are those of the antiferromagnetic state that was calculated, at 0 K. Heat that the spins carry is left out, and so is their scattering of phonons. That scattering would lower the lattice's part, above all where the spins are disordered. In our test at 300 K, MnF₂, MnO and MnTe, and NiO and Fe₂O₃ with a U, came out at 0.7 to 1.4 times their measured conductivities, but Cr₂O₃ at 3.4 times.", "The strongest bonds set the cubic forces' share, which says little of a loosely held atom.", "The carriers' medians are weighted by the heat that each mode carries, and that of the free path needn't be the product of the other two. These medians follow whichever modes still carry the heat, so more scattering can raise them.", "The carriers' speed along a direction is only its part that way, and the figures that name no direction are of the mean.", "Branches are counted from the lowest at each wavevector.", "The phonons' mesh has 294 wavevectors, and a listed mode's share of the heat is that of all its equivalent wavevectors together. The modes nearest Γ also stand for the longer waves that the mesh misses, so their shares, and those of the lowest frequencies, depend on the mesh.", "Tunnelling between branches is in the conductivity, and is left out of the shares of the heat and of the medians.", "The heat capacity and the diffusivity too are the vibrations' alone.", "Wavevectors q are in the reciprocal axes of the conventional cell. After ≡ comes the shortest equivalent one.", "The remaining notes are on the crystal's structure and ground state.", "A non-collinear magnetic order, of which none was calculated, may be lower.", "r²SCAN can choose the wrong magnetic order, or give one to a crystal that really has none."], "caution": "The crystal's structure or ground state is in some doubt; see the notes after the results.", "values": {"conductivity_W_per_m_K": 2.9, "conductivity_by_axis_W_per_m_K": {"a": 1.7, "b": 3.1, "c": 3.9}, "isotopically_pure_conductivity_W_per_m_K": 2.9, "conductivity_in_100_nm_grains_W_per_m_K": 2.5, "conductivity_by_axis_within_one_100_nm_grain_W_per_m_K": {"a": 1.3, "b": 2.7, "c": 3.5}, "frequency_below_which_heat_is_carried_in_100_nm_grains_cm-1": {"50%": 88, "90%": 504}, "percent_of_heat_by_the_lowest_three_branches_in_100_nm_grains": 44, "lattice_thermal_diffusivity_mm2_per_s": 1.1, "isochoric_heat_capacity_MJ_per_m3_K": 2.61, "heat_carriers": {"median_free_path_nm": 7.9, "median_speed_km_per_s": 2.7, "median_lifetime_ps": 3.6, "percent_of_heat_capacity_that_carries_half_the_heat": 1.3}, "heat_carriers_along_the_best_direction": {"median_speed_km_per_s": 2.2, "median_lifetime_ps": 2.4, "percent_of_heat_capacity_that_carries_half_the_heat": 1.7}, "heat_carriers_along_the_worst_direction": {"median_speed_km_per_s": 2.7, "median_lifetime_ps": 13, "percent_of_heat_capacity_that_carries_half_the_heat": 0.09}, "frequency_below_which_heat_is_carried_cm-1": {"50%": 69, "90%": 476}, "percent_of_heat_by_frequency_cm-1": {"0 to 100": 61, "100 to 200": 14, "200 to 300": 10, "300 to 400": 3, "400 to 500": 4, "500 to 600": 7, "over 600": 2}, "percent_of_heat_by_branch": {"1": 16, "2": 21, "3": 16, "4": 3, "5": 4, "6": 1, "7 to 78": 39}, "modes_that_carry_the_most_heat": [{"branch": 3, "at": "q = (1/3, 0, 0)", "equivalent_wavevectors": 2, "frequency_cm-1": 28, "speed_km_per_s": 5.5, "lifetime_ps": 32, "percent_of_heat": 3.5}, {"branch": 3, "at": "q = (1/3, 0, 1/7)", "equivalent_wavevectors": 4, "frequency_cm-1": 65, "speed_km_per_s": 5.8, "lifetime_ps": 6.2, "percent_of_heat": 2.8}, {"branch": 3, "at": "q = (0, 0, 1/7)", "equivalent_wavevectors": 2, "frequency_cm-1": 61, "speed_km_per_s": 6.0, "lifetime_ps": 7.5, "percent_of_heat": 2.3}, {"branch": 2, "at": "q = (1/3, 1/7, 1/7)", "equivalent_wavevectors": 8, "frequency_cm-1": 49, "speed_km_per_s": 3.1, "lifetime_ps": 10, "percent_of_heat": 2.2}, {"branch": 2, "at": "q = (1/3, 0, 1/7)", "equivalent_wavevectors": 4, "frequency_cm-1": 36, "speed_km_per_s": 3.5, "lifetime_ps": 13, "percent_of_heat": 2.1}, {"branch": 2, "at": "q = (1/3, 1/7, 0)", "equivalent_wavevectors": 4, "frequency_cm-1": 36, "speed_km_per_s": 3.5, "lifetime_ps": 13, "percent_of_heat": 2.0}, {"branch": 2, "at": "q = (1/3, 0, 0)", "equivalent_wavevectors": 2, "frequency_cm-1": 16, "speed_km_per_s": 3.2, "lifetime_ps": 52, "percent_of_heat": 2.0}, {"branch": 2, "at": "q = (0, 0, 1/7)", "equivalent_wavevectors": 2, "frequency_cm-1": 32, "speed_km_per_s": 3.6, "lifetime_ps": 17, "percent_of_heat": 1.9}], "heat_capacity_weighted_anharmonic_linewidth_percent_of_frequency": 3.2, "cubic_forces_at_classical_thermal_displacements_percent_of_harmonic": 17, "four_phonon_percent_of_heat_carrying_phonons_scattering": 9, "tunnelling_percent_of_conductivity": 22}, "structure": {"cell": {"a": 22.528, "b": 5.487, "c": 5.359}, "sites": [["Sr", "8c", 0.1528, 0.0173, 0], ["Y", "4a", 0, 0, 0.0027], ["Cu", "8c", 0.0729, -0.0006, 0.5035], ["Al", "4b", 0.25, 0.5742, 0.9665], ["O", "4b", 0.25, 0.6476, 0.6407], ["O", "8c", 0.0626, 0.2451, 0.249], ["O", "8c", 0.0659, 0.7459, 0.2578], ["O", "8c", 0.1799, 0.0514, 0.5239]], "relaxed_in": "r²SCAN", "starting_structure": "a calculated one from the Materials Project"}, "ground_state": {"method": "r²SCAN", "program": "dft", "energy_above_hull_meV_per_atom": 7, "magnetic_order": "antiferromagnetic"}, "notes_on_the_results": {"notes": ["The conductivity would be 9% higher without four-phonon scattering, and unchanged in the relaxation-time approximation.", "Our own correction for the longest sound waves, which phono3py's mesh samples poorly, gives 9% of the conductivity.", "The grains' walls are taken to scatter every phonon. The conductivity in grains includes 0.65 W/(m K) of tunnelling, which was calculated again with the walls' scattering added to the modes' widths. The values by axis within one grain include tunnelling.", "Tunnelling isn't calculated again for the mean values without four-phonon scattering and with one isotope of each element, but is held at 0.65 W/(m K).", "By the fitted force constants, the lowest optical mode at Γ is 76 cm⁻¹, moving the atoms mostly along c, with 81% of its kinetic energy on Sr and 13% on Cu; and the lowest mode of the waves that double the cell, at the zone-boundary point q = (0, 0, 1) ≡ (1, 0, 0), is 39 cm⁻¹, moving the atoms mostly along c, with 31% of its kinetic energy on Cu, 27% on Sr, 27% on Y and 16% on O. Under 40 cm⁻¹ the fit can be off by tens of cm⁻¹, and can hide a weak instability. A mode can be low because its atoms are heavy, so these shares needn't show which atom is held most loosely.", "A separate calculation of its harmonic spectrum, by frozen waves, found no imaginary mode at its own wavevectors.", "The remaining notes are on the crystal's structure and ground state.", "Without a U, the gap in r²SCAN of a compound with moments on an open d shell can be several times too narrow."]}, "run_times": {"this_property": ["Drawing of randomly displaced supercells: 2 s on 4 vCPUs (Intel Xeon).", "r²SCAN single point, 74 runs (spin-polarised): from 29 s (78 atoms, 6 k-points) to 4.0 min (130 atoms, 20 k-points) on 16 vCPUs (Intel Xeon), summing to 2.0 h.", "PBEsol+U single point, 2 runs (26 atoms, 25 k-points, spin-polarised): 28 to 45 s each on 4 vCPUs (Intel Xeon).", "PBEsol+U single point (26 atoms, 147 k-points, spin-polarised): 90 s on 16 vCPUs (Intel Xeon).", "PBEsol+U search for the lowest filling of the orbitals (26 atoms, 9 k-points, spin-polarised, light settings): 27 s on 4 vCPUs (Intel Xeon).", "PBEsol+U relaxation (26 atoms, 25 k-points, spin-polarised, 7 steps): 25 s on 16 vCPUs (Intel Xeon).", "PBEsol+U single point with band energies, 3 runs (26 atoms, 147 k-points, spin-polarised): from 71 s (bands at 15 k-points) to 1.9 min (bands at 46 k-points) on 16 vCPUs (Intel Xeon), summing to 4.9 min.", "PBEsol+U DFPT permittivity and Born charges with their ground state (26 atoms, 64 k-points, further k-points of its own for the field's response, spin-polarised): 4.7 min on 16 vCPUs (Intel Xeon).", "phono3py and FourPhonon, phonon Boltzmann transport with three-phonon scattering and randomly sampled four-phonon processes, after a fit of force constants to given forces (26 atoms, 294 three-phonon q-points): 8.8 min on 16 vCPUs (AMD EPYC).", "Together these used 38 vCPU-hours."]}}